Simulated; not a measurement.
{"step": "a step that breaks In25–O184, In30–O176 and Zn54–O61 and forms In30–O184, Zn53–O123, Zn54–O108 and O176–H246, which the search gave in place of Si–O + a free H atom → Si• + H–O", "site": "one of the stack's own Si–O bonds", "place": "0.4 Å into the amorphous InGaZnO₄ from interface 1, amorphous InGaZnO₄ under amorphous SiO₂", "stack": "amorphous SiO₂ on amorphous InGaZnO₄", "model": "The clean cell has 245 atoms and is 11.0 × 11.0 Å in the plane. It repeats 14 Å of amorphous InGaZnO₄ and 12 Å of amorphous SiO₂, with no vacuum. The periodic stack has 14 Å of amorphous InGaZnO₄ and 12 Å of amorphous SiO₂, with two abrupt interfaces and no hydrogen. Both glasses were melted and quenched together, with walls to keep their cations from mixing, on the learned potential NEP89, and then annealed on the learned potential PET-MAD, while a restraint kept the layers from polarising along the normal. This one was chosen from 8 that r²SCAN relaxed, by their energies, gaps, built-in fields and odd coordinations. r²SCAN aged it by keeping whichever of 644 local disturbances lowered it, and relaxed its atoms and its period at a fixed area. The disorder of so small a cell leaves a built-in field of about 0.6 V/nm in the amorphous SiO₂, in r²SCAN. It is one model of many possible local structures.", "method": "Plane-wave PAW DFT in our DFT code, with waves that fade out about a cutoff of 510 eV and end at 561, the one k-point (¼, ¼, ¼) and 0.01 eV of Gaussian smearing. A model of springs sketched routes for this step, with its possible partners and the sides from which they meet. PET-MAD and another learned potential followed those, and proposed 2 routes. The meta-GGA r²SCAN took a single point at each one's top, and relaxed the ends of each, with all atoms free in a fixed lattice. It ran a climbing-image nudged elastic band of five inner images on 1 of them. The screened hybrid HSE06 then relaxed that route's ends and band again. The values in the double range-separated hybrid HISS and the long-range corrected hybrid LC-ωPBE are single points on HSE06's structures. The values in r²SCAN+rVV10 and the GGA RPBE are single points on r²SCAN's structures. The periodic images of each stage's fitted dipole are removed by this study's own model of layered dielectrics. Every functional's start, top and end were solved with a search for lower electronic states. This is one step at one site of one model, and another mechanism can be lower. The energies have no vibrations, tunnelling or temperature.", "known_errors": "Against 10 measured activation energies of H₂'s reaction with dangling bonds and of the H's loss, with zero-point terms, HSE06 was 0.35 eV off on average (16% of their size). That missed our marks, but beat predicting no change between like cases. The others' mean misses were: HISS 0.36 eV (17%), r²SCAN 0.39 eV (18%). At the Si and Ge of a channel, its barriers counted from H₂ in the gas were on average 0.33 eV too low (21%), and its energies to free an H atom 0.48 eV too high (18%). Some of the measured barriers count from H₂ dissolved in the oxide, which could move that first error by 0.1 eV (6%) either way. Those are all in Si, SiGe, SiC or SiO₂, and no other material's, passivant's or step's energy was checked. In 162 cases drawn at random, a wider search from another seed found a top over 0.1 eV lower in r²SCAN for 11, by up to 1.05 eV (65% of its barrier). In 124 cases, VASP's r²SCAN barrier on the same structures differed by 0.01 eV on average (0.9%).", "notes": ["The path was begun for the named step, so a more direct one between these ends can be much lower.", "In HSE06 and r²SCAN the step between the relaxed ends differs from its name, as Si147–O176 is bonded at both ends.", "In HSE06, HISS, LC-ωPBE, r²SCAN, r²SCAN+rVV10 and RPBE the end has an electron in the stack's own bands, or on atoms further from the site. Its energy then may depend on this thin cell, so no barrier or reaction energy uses it."], "conventions": "The reaction energy is the end's less the start's. Each is this route's own local minimum, with the reactants or the products side by side, and their lowest form can lie well under it. Atoms keep their numbers in the clean stack, but for added ones and the site's own H, which follow those, and z runs across the layers. Each near atom is given in one periodic image, so a bond may cross the cell's edge. An IAO charge is an atom's charge in our DFT code's intrinsic atomic orbitals.", "bonds_in_HSE06": {"broken": ["In25–O184", "In30–O176", "Zn54–O61"], "formed": ["In30–O184", "Zn53–O123", "Zn54–O108", "O176–H246"]}, "barrier_eV": {"HSE06": 0.25, "HISS": 0.32, "LC-ωPBE": 0.31, "r²SCAN": 0.24, "r²SCAN+rVV10": 0.24, "RPBE": 0.13}, "eV over the neutral site alone and a free H atom": {"start": {"HSE06": 0.5, "HISS": 0.49, "LC-ωPBE": 0.48, "r²SCAN": 0.31, "r²SCAN+rVV10": 0.23, "RPBE": 0.7}, "top": {"HSE06": 0.75, "HISS": 0.8, "LC-ωPBE": 0.8, "r²SCAN": 0.54, "r²SCAN+rVV10": 0.46, "RPBE": 0.83}}, "agreement_of_the_functionals": {"spread_of_the_barrier": "0.19 eV, or 76% of HSE06's barrier"}, "paths": {"HSE06": {"distance_along_it_angstrom": [0.0, 1.71, 3.33, 4.3, 5.53, 6.81, 8.08], "uncorrected_energy_eV": [0.0, 0.25, -0.22, -0.07, -2.06, -2.42, -2.68], "lengths_angstrom": {"In25–O184": [2.33, 2.32, 2.33, 2.32, 2.4, 2.72, 2.91], "In30–O176": [2.19, 2.2, 2.19, 2.14, 2.36, 3.21, 3.5], "In30–O184": [3.11, 3.12, 3.13, 3.06, 2.73, 2.23, 2.16], "Zn53–O123": [3.07, 3.08, 3.06, 3.19, 3.15, 2.64, 2.23], "Zn54–O61": [2.18, 2.21, 2.17, 2.11, 2.24, 2.82, 3.15], "Zn54–O108": [2.89, 2.89, 2.87, 2.86, 2.85, 2.33, 2.17], "O176–H246": [2.61, 1.88, 2.31, 1.81, 0.97, 0.97, 1.0]}}, "r²SCAN": {"distance_along_it_angstrom": [0.0, 1.71, 3.14, 3.9, 5.22, 6.55, 7.83], "uncorrected_energy_eV": [0.0, 0.24, -0.17, -0.15, -1.95, -2.4, -2.61], "lengths_angstrom": {"In25–O184": [2.31, 2.3, 2.31, 2.3, 2.36, 2.64, 2.85], "In30–O176": [2.2, 2.21, 2.2, 2.16, 2.32, 3.14, 3.48], "In30–O184": [3.08, 3.09, 3.1, 3.07, 2.75, 2.26, 2.17], "Zn53–O123": [3.06, 3.09, 3.07, 3.18, 3.2, 2.67, 2.23], "Zn54–O61": [2.21, 2.24, 2.21, 2.13, 2.25, 2.86, 3.12], "Zn54–O108": [2.8, 2.8, 2.79, 2.79, 2.77, 2.25, 2.17], "O176–H246": [2.61, 1.86, 2.16, 1.99, 0.97, 0.97, 1.01]}}}, "hydrogen's_vibrations_in_r²SCAN": {"moving_atoms_with_all_others_held": ["H246"], "harmonic_modes_per_cm": {"start": [385, 542, 704], "top": ["160i", 675, 736], "end": [935, 1182, 2825]}, "zero_point_energy_to_add_eV": {"barrier": {"H": -0.014, "D": -0.01}, "reverse_barrier": {"H": -0.219, "D": -0.155}, "reaction_energy": {"H": 0.205, "D": 0.145}}}, "rates": {"about": "Estimates as (kT/h) exp(−barrier/kT), with any zero-point term above, and with no entropy or tunnelling. They are for atoms that already lie as at that end, so the supply of a reactant isn't in them. A barrier under 0.15 eV has none, nor has a path with no top between its ends, or an end that is held or that lies over a dip. The isotope ratio is from the harmonic partition functions of the modes above. An error of 0.1 eV is a factor of 18 at 125 °C, and of 6 at 400 °C.", "forward at 125 °C": {"log10_per_second": {"HSE06": 9.9, "HISS": 9.0, "LC-ωPBE": 9.2, "r²SCAN": 10.1, "r²SCAN+rVV10": 10.1}, "spread_in_decades": 1.1, "rate_over_that_with_D_for_every_moving_H": 1.4}, "forward at 400 °C": {"log10_per_second": {"HSE06": 11.4, "HISS": 10.9, "LC-ωPBE": 10.9, "r²SCAN": 11.5, "r²SCAN+rVV10": 11.5}, "spread_in_decades": 0.6, "rate_over_that_with_D_for_every_moving_H": 1.4}}, "electrons_in_HSE06": {"gap of amorphous InGaZnO₄, eV": 2.62, "start": {"iao_charges": {"H246": 0.01, "Si147": 1.72, "O176": -0.86}, "hirshfeld_spins": {"H246": 0.59}, "localised orbitals over the valence edge of amorphous InGaZnO₄": [{"eV": 1.04, "spin": "up", "filling": 1.0, "largest_shares": {"H246": 0.56}}]}, "top": {"iao_charges": {"H246": 0.05, "Si147": 1.72, "O176": -0.84}, "hirshfeld_spins": {"H246": 0.48, "O176": 0.12, "O194": 0.1, "Ga1": 0.08}, "localised orbitals over the valence edge of amorphous InGaZnO₄": [{"eV": 1.39, "spin": "up", "filling": 1.0, "largest_shares": {"H246": 0.47, "O176": 0.18, "O194": 0.12, "O65": 0.07}}]}, "end": {"iao_charges": {"H246": 0.38, "Si147": 1.76, "O176": -0.8}, "hirshfeld_spins": {"In37": 0.02, "In40": 0.02, "Zn54": 0.02, "In23": 0.02}}}, "ends_in_HSE06": {"start": [{"atom": "H246", "bonds_angstrom": {}}, {"atom": "Si147", "bonds_angstrom": {"O135": 1.615, "O66": 1.628, "O223": 1.65, "O176": 1.667}, "bond_angles_degrees": [105.4, 107.2, 107.8, 110.6, 111.3, 114.2]}, {"atom": "O176", "bonds_angstrom": {"Si147": 1.667, "Ga11": 2.058, "In30": 2.19}, "bond_angles_degrees": [110.5, 122.3, 126.0]}], "end": [{"atom": "H246", "bonds_angstrom": {"O176": 1.0}}, {"atom": "Si147", "bonds_angstrom": {"O135": 1.614, "O66": 1.62, "O223": 1.636, "O176": 1.674}, "bond_angles_degrees": [102.8, 106.6, 107.5, 111.8, 112.0, 115.2]}, {"atom": "O176", "bonds_angstrom": {"H246": 1.0, "Si147": 1.674, "Ga11": 2.189}, "bond_angles_degrees": [111.1, 120.5, 127.7]}]}, "near_atoms_in_HSE06_angstrom": {"start": {"H246": [-0.54, 0.0, 1.41], "O176": [-0.71, -1.48, -0.74], "Ga1": [0.5, 2.05, -0.29], "O194": [1.48, 0.66, 0.59], "O65": [-0.52, 1.31, -1.72], "O241": [-1.17, 2.11, 0.71], "O107": [1.11, -1.82, 1.69], "Ga11": [-0.49, -0.42, -2.49], "Si147": [-2.17, -1.57, 0.07], "Si149": [1.76, -0.4, 1.82], "O135": [-1.93, -1.64, 1.67], "In30": [0.71, -2.93, 0.08], "O66": [-3.07, -0.31, -0.42], "In22": [-2.57, 1.75, -1.07], "Si169": [-1.2, 2.59, 2.28], "O137": [-1.03, 1.39, 3.33], "O61": [1.03, -1.0, -3.37], "O123": [2.34, -2.52, -1.24], "O200": [1.39, 0.27, 3.24], "O178": [-1.78, -1.6, -3.25], "Si144": [-0.01, 0.37, 4.05], "Si162": [-1.69, -2.06, 3.21], "O223": [-2.84, -3.01, -0.4], "O101": [-0.84, -1.0, 4.1], "Zn41": [-2.92, -2.88, -2.32], "In36": [-5.13, -0.26, -1.46], "Zn54": [0.43, -0.51, -5.41], "In25": [2.48, -4.49, -2.01], "O184": [2.97, -5.06, 0.19], "Zn53": [5.3, -3.31, -1.18], "O108": [-2.29, -0.77, -6.36]}, "top, those over 0.1 Å from the start": {"H246": [0.0, 0.0, 0.0], "O194": [1.68, 0.95, 0.88], "O107": [1.08, -1.63, 1.58], "Si149": [1.88, -0.32, 1.91], "O135": [-1.85, -1.55, 1.68], "O137": [-0.92, 1.28, 3.25], "O200": [1.5, 0.16, 3.4], "Si144": [0.05, 0.31, 4.11]}, "end, those over 0.1 Å from the start": {"H246": [-0.02, -1.31, 0.06], "O176": [-0.79, -1.19, -0.56], "O194": [1.55, 0.83, 0.69], "O107": [1.04, -1.68, 1.15], "Ga11": [-0.47, -0.34, -2.56], "Si147": [-2.25, -1.49, 0.2], "O135": [-1.94, -1.49, 1.79], "In30": [1.6, -3.51, 0.51], "O66": [-3.18, -0.27, -0.32], "O137": [-0.99, 1.3, 3.25], "O61": [0.99, -1.29, -3.01], "O123": [2.83, -2.78, -1.19], "O200": [1.3, -0.02, 3.22], "O178": [-1.83, -1.53, -3.14], "O223": [-2.79, -2.94, -0.31], "O101": [-0.93, -1.02, 4.25], "Zn54": [-0.03, -0.52, -5.89], "In25": [2.5, -4.54, -2.33], "O184": [3.01, -5.15, 0.46], "Zn53": [5.0, -3.28, -1.17], "O108": [-2.13, -0.71, -6.4]}}, "run_times": ["r²SCAN relaxation in our DFT code (245 atoms): 102 s on 16 vCPUs (AMD EPYC).", "r²SCAN single point with a search for lower states in our DFT code, 4 runs (245 to 246 atoms): 126 to 271 s each on 16 vCPUs (AMD EPYC, Intel Xeon).", "sketches of the reaction's routes from a model of springs: 4 s on 2 vCPUs (AMD EPYC).", "searches for saddles and their ends with a learned potential, and not DFT (246 atoms): 25 s on one shared H100.", "r²SCAN single point in our DFT code, 2 runs (246 atoms): 118 to 184 s each on 16 vCPUs (AMD EPYC, Intel Xeon).", "r²SCAN relaxation of a reaction's end in our DFT code, 4 runs (246 atoms): 209 to 454 s each on 16 vCPUs (AMD EPYC, Intel Xeon).", "search of the reaction's routes with the learned potential PET-MAD (246 atoms): 953 s on 16 vCPUs (AMD EPYC).", "r²SCAN elastic band in our DFT code (246 atoms): 1,804 s on 32 vCPUs (AMD EPYC).", "HSE06 relaxation in our DFT code (245 atoms): 22 s on one H200.", "HSE06 single point with a search for lower states in our DFT code, 4 runs (245 to 246 atoms): 39 to 48 s each on one H200.", "HSE06 relaxation of a reaction's end in our DFT code, 2 runs (246 atoms): 24 to 32 s each on one H200.", "HSE06 elastic band in our DFT code (246 atoms): 318 s on one H200.", "HISS single point with a search for lower states in our DFT code, 4 runs (245 to 246 atoms): 54 to 74 s each on one H200.", "RPBE single point with a search for lower states in our DFT code, 4 runs (245 to 246 atoms): 87 to 385 s each on 16 vCPUs (AMD EPYC, Intel Xeon).", "r²SCAN+rVV10 single point with a search for lower states in our DFT code, 4 runs (245 to 246 atoms): 108 to 301 s each on 16 vCPUs (AMD EPYC).", "LC-ωPBE single point with a search for lower states in our DFT code, 4 runs (245 to 246 atoms): 65 to 83 s each on one H200.", "r²SCAN displacements of hydrogen in our DFT code, 3 runs (246 atoms): 421 to 491 s each on 16 vCPUs (AMD EPYC)."]}